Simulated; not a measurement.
{"material": "amorphous SiO₂/largely crystalline HfO₂ with an oxide layer of 50% Tc and 50% Y, at 3.6×10¹⁴ cations/cm²", "family": "thinner and thicker dipole layers between amorphous silica and largely crystalline hafnia", "design": {"dopant": "Tc", "codopant": "Y", "share": 50, "cations": 4}, "added_cations_1e14_per_cm2": {"Tc": 1.81, "Y": 1.81}, "method": "Learned potentials made this structure. NEP89 quenched the two films, and PET-MAD relaxed them, and then, with every mass set to 25 u, melted the middle of the stack at 5000 K, held it at 3200 K for 4.5 ps, cooled it to 1400 K in 9 ps and then to 100 K, and relaxed it. r²SCAN at 500 eV (PAW, Γ point, dipole correction) then relaxed it for up to 12 steps, towards 0.12 eV/Å. Atoms tagged 0 stayed where the potentials put them, and those tagged 2 moved as one body. The undoped stacks' and crystalline oxides' values were calculated beforehand in the DFT code, with the same PAW files. A threshold shift is the vacuum step of a blank, which is the same stack with a layer of HfO₂, less this stack's. In trials with Tc alone, at eight cations a cell, no chain of bonds joined the silica to the hafnia in 8 of 11 cells. The shift of such a cell is that of two separate faces with the oxide between them, and not of a bonded gate stack. The blank's layer has as many cations as this one. What HSE06 adds to the blank is taken from a blank with eight. No cell was tested for whether bonds still join the silica to the hafnia.", "check_against_measurements": "At this dose the method failed its check. With La, Al and Y, mean shifts from the blank were 0.165 V off, where predicting no shift gives 0.166, though the three came out in the measured order. From the stack with no layer, which wasn't the check's zero, they were 0.05 V off. The measured values were interpolated or scaled from other doses, and the other elements and quantities are unchecked at this one. No measured shift was compared for Tc. Measured with Y alone, in other stacks: −0.14 V for 0.1 nm of its oxide, and −0.22 V for 0.7 nm (Zheng et al., IEEE Transactions on Electron Devices, 2022).", "limits": "There is no silicon channel, gate metal or fixed charge, and the layer was put at the interface by hand. The potentials have no explicit long-range electrostatics. PET-MAD's energies favour large dipoles more than r²SCAN's do, so it probably exaggerates differences between layers. The slab's free faces can set its gap. The melt's height is fixed by an assumed volume for each oxide, which the added thickness mostly repeats.", "note": "This is one small glass. Its step scatters from glass to glass by 0.6 to 1.2 V, depending on the layer, so only the mean of many is a prediction. A state's shares are as the DFT code divides it among the atoms, and another division would give other shares.", "zero_of_the_shifts": "The blank only adds HfO₂ to HfO₂, which should shift nothing, yet its vacuum step lies 0.21 ± 0.05 V from that of the stack with no layer, for an unknown cause. So the zero of these shifts is unsure by about that much, and those from the blank were mostly more negative than the measured ones.", "threshold_shift_of_all_cells_V": {"mean": -0.266, "standard_error": 0.083, "cells": 114, "mean_from_the_stack_with_no_layer": -0.044}, "r2SCAN": {"vacuum_step_hafnia_less_silica_eV": -1.673, "slab_gap_eV": 1.152, "highest_filled_state_shares": {"O": 0.93, "Si": 0.01, "Hf": 0.04, "Tc": 0.0, "Y": 0.02}, "lowest_empty_state_shares": {"O": 0.49, "Si": 0.01, "Hf": 0.01, "Tc": 0.49, "Y": 0.0}, "threshold_shift_V": 0.293, "largest_force_left_eV_per_angstrom": 1.185, "dopants": {"Tc": {"effective_coordination_number": 3.88, "oxygen_bond_angstrom": 1.72, "share_of_its_oxygens_on_Si": 0.12, "share_of_its_oxygens_on_Hf": 0.38}, "Y": {"effective_coordination_number": 4.93, "oxygen_bond_angstrom": 2.23, "share_of_its_oxygens_on_Si": 0.58, "share_of_its_oxygens_on_Hf": 0.58}}, "Si_O_Si_bridges": 41, "oxygens_on_one_Si": 15, "O_O_bonds": 0}, "structure_from_the_learned_potentials": {"cell_angstrom": [10.5, 10.5, 29.0], "elements": "O O Si O O O O O O O Si O O O Si Si O O Si Si O O Si Si O O Si O Si Si O Si Si Si Si Si O Si Si O Si O Si O O O O O Si O O O O O O Si O O O O O O O Si O O Si O O O O O Hf O O Hf O O O O O Hf Hf Hf O Hf O O O O Hf O O O Hf O O Hf Hf O O O O O O O Hf O O O Hf Hf Hf O O O O O O O O Hf O O O Hf Hf Hf O Hf O Hf O O Hf O O O O Hf Hf Hf O O O O O Tc O O O Tc Y Y O O O O", "tags": "01011101001011010000100101111100011100000000010100001111011111011111100021121221221111222221221111221121121221112112212122112112122221121122122111111111111111", "positions_angstrom": [[8.918, 8.432, 8.483], [3.324, 0.177, 12.378], [9.775, 1.052, 7.25], [7.877, 10.264, 10.228], [0.976, 0.456, 11.166], [5.559, 0.705, 11.157], [4.837, 8.443, 8.081], [7.295, 7.783, 10.514], [6.283, 1.078, 8.697], [0.777, 1.049, 6.662], [3.207, 6.097, 16.717], [5.702, 6.305, 5.653], [1.068, 0.813, 13.571], [4.989, 6.69, 10.115], [7.134, 6.383, 6.525], [2.01, 1.102, 12.298], [3.78, 4.45, 5.398], [2.109, 9.531, 5.537], [1.842, 8.138, 6.379], [5.511, 2.351, 8.051], [6.529, 2.354, 17.701], [2.535, 3.349, 7.352], [4.111, 5.93, 6.049], [8.782, 3.463, 10.566], [6.579, 3.515, 7.829], [10.287, 6.68, 13.075], [0.452, 1.47, 9.998], [3.426, 5.093, 12.441], [5.59, 6.36, 18.666], [8.51, 8.766, 10.029], [4.159, 5.885, 7.673], [8.142, 3.76, 7.551], [2.794, 3.078, 8.921], [0.265, 0.832, 15.007], [2.44, 4.199, 11.578], [10.078, 5.107, 12.764], [8.94, 2.442, 6.95], [2.239, 0.499, 6.235], [9.228, 8.556, 6.893], [8.087, 7.658, 6.123], [5.133, 6.892, 8.516], [8.111, 5.044, 6.526], [3.501, 2.99, 6.087], [4.367, 2.756, 9.12], [4.866, 2.257, 6.577], [10.21, 2.695, 10.73], [2.849, 6.98, 5.73], [6.223, 6.536, 12.575], [3.508, 9.333, 8.411], [3.264, 0.193, 7.517], [6.653, 6.576, 8.067], [2.259, 8.384, 7.948], [9.758, 8.628, 10.966], [1.023, 4.924, 11.965], [2.395, 2.628, 12.042], [4.399, 10.084, 11.32], [0.204, 7.961, 6.435], [2.508, 4.275, 9.958], [7.569, 2.375, 10.717], [9.577, 1.936, 15.118], [5.138, 8.736, 11.817], [1.488, 7.934, 14.648], [8.663, 4.085, 9.062], [6.855, 0.985, 10.228], [3.59, 9.786, 9.945], [8.871, 4.574, 11.77], [5.909, 7.44, 11.227], [1.832, 1.862, 9.297], [10.347, 4.368, 14.163], [9.102, 10.183, 6.64], [2.8, 1.732, 5.305], [9.939, 0.973, 8.869], [10.312, 7.967, 23.269], [5.025, 10.373, 20.088], [2.976, 5.685, 15.21], [6.811, 2.72, 23.271], [8.393, 2.432, 19.803], [1.564, 4.013, 23.643], [3.312, 1.244, 21.881], [10.355, 4.812, 18.076], [10.31, 9.219, 21.685], [3.312, 2.718, 23.269], [3.312, 9.019, 19.619], [10.396, 9.127, 19.572], [8.557, 9.899, 19.912], [2.077, 6.381, 13.383], [8.562, 1.574, 23.695], [3.312, 6.495, 21.883], [6.813, 6.494, 21.883], [8.56, 9.263, 23.643], [8.562, 5.382, 22.17], [4.667, 6.483, 17.293], [10.313, 6.497, 21.879], [1.561, 1.572, 23.693], [0.392, 8.309, 16.164], [1.533, 10.428, 20.017], [0.517, 9.712, 17.732], [8.528, 5.903, 17.861], [3.312, 7.968, 23.27], [5.061, 1.572, 23.695], [1.681, 7.874, 19.836], [1.389, 1.382, 16.049], [10.311, 1.246, 21.883], [3.353, 10.256, 18.063], [6.254, 10.145, 17.894], [5.062, 6.822, 23.695], [3.231, 3.707, 19.485], [6.811, 9.218, 21.687], [10.311, 3.969, 21.689], [6.858, 1.894, 15.05], [6.71, 9.133, 19.454], [4.95, 1.089, 18.384], [6.813, 7.967, 23.27], [9.597, 6.856, 16.413], [2.209, 7.837, 12.178], [5.058, 4.013, 23.644], [8.558, 4.014, 23.645], [2.661, 4.956, 17.816], [6.812, 1.245, 21.883], [1.596, 2.564, 19.766], [8.564, 6.822, 23.695], [5.062, 0.132, 22.17], [7.117, 6.125, 15.366], [1.668, 5.082, 20.142], [3.311, 3.968, 21.685], [10.113, 3.364, 19.602], [6.835, 3.619, 19.568], [1.56, 0.132, 22.168], [5.019, 5.278, 19.887], [5.061, 5.382, 22.171], [5.061, 9.262, 23.643], [8.56, 0.133, 22.17], [6.811, 3.967, 21.687], [5.031, 2.613, 19.797], [1.136, 6.291, 18.716], [1.56, 9.263, 23.641], [7.073, 7.292, 18.596], [8.539, 5.008, 19.898], [3.312, 9.217, 21.686], [10.312, 2.718, 23.271], [1.615, 1.106, 18.144], [1.561, 5.383, 22.171], [1.56, 6.822, 23.695], [7.738, 8.46, 14.07], [3.322, 2.301, 17.923], [4.915, 7.793, 19.458], [2.08, 7.279, 17.173], [6.565, 7.264, 14.236], [8.506, 3.795, 16.659], [8.372, 0.593, 16.92], [10.42, 2.199, 17.972], [7.84, 2.082, 16.385], [0.402, 8.831, 12.686], [0.209, 3.586, 16.095], [9.833, 7.296, 18.932], [5.166, 7.963, 14.832], [6.623, 5.048, 18.088], [10.181, 9.826, 15.016]]}, "structure_after_r2SCAN": {"cell_angstrom": [10.5, 10.5, 29.0], "elements": "O O Si O O O O O O O Si O O O Si Si O O Si Si O O Si Si O O Si O Si Si O Si Si Si Si Si O Si Si O Si O Si O O O O O Si O O O O O O Si O O O O O O O Si O O Si O O O O O Hf O O Hf O O O O O Hf Hf Hf O Hf O O O O Hf O O O Hf O O Hf Hf O O O O O O O Hf O O O Hf Hf Hf O O O O O O O O Hf O O O Hf Hf Hf O Hf O Hf O O Hf O O O O Hf Hf Hf O O O O O Tc O O O Tc Y Y O O O O", "tags": "01011101001011010000100101111100011100000000010100001111011111011111100021121221221111222221221111221121121221112112212122112112122221121122122111111111111111", "positions_angstrom": [[8.918, 8.432, 8.483], [3.301, 0.046, 12.396], [9.775, 1.052, 7.25], [7.856, 10.218, 10.237], [0.975, 0.383, 11.109], [5.556, 0.656, 11.166], [4.837, 8.443, 8.081], [7.3, 7.732, 10.535], [6.283, 1.078, 8.697], [0.777, 1.049, 6.662], [2.348, 5.546, 16.675], [5.702, 6.305, 5.653], [0.998, 0.451, 13.537], [4.983, 6.662, 10.111], [7.134, 6.383, 6.525], [1.955, 0.932, 12.321], [3.78, 4.45, 5.398], [2.109, 9.531, 5.537], [1.842, 8.138, 6.379], [5.511, 2.351, 8.051], [5.278, 1.872, 17.134], [2.535, 3.349, 7.352], [4.111, 5.93, 6.049], [8.786, 3.428, 10.542], [6.579, 3.515, 7.829], [10.252, 6.564, 13.158], [0.47, 1.453, 9.984], [3.396, 4.951, 12.5], [4.708, 5.859, 18.547], [8.495, 8.731, 10.019], [4.159, 5.885, 7.673], [8.142, 3.76, 7.551], [2.794, 3.078, 8.921], [-0.218, 0.438, 14.689], [2.375, 4.043, 11.689], [9.925, 5.007, 12.835], [8.94, 2.442, 6.95], [2.239, 0.499, 6.235], [9.228, 8.556, 6.893], [8.087, 7.658, 6.123], [5.133, 6.892, 8.516], [8.111, 5.044, 6.526], [3.501, 2.99, 6.087], [4.367, 2.756, 9.12], [4.866, 2.257, 6.577], [10.219, 2.667, 10.733], [2.849, 6.98, 5.73], [6.172, 6.429, 12.563], [3.508, 9.333, 8.411], [3.264, 0.193, 7.517], [6.653, 6.576, 8.067], [2.259, 8.384, 7.948], [9.767, 8.532, 10.907], [0.965, 4.689, 12.252], [2.339, 2.47, 12.149], [4.405, 10.033, 11.33], [0.204, 7.961, 6.435], [2.428, 4.176, 10.062], [7.58, 2.333, 10.7], [9.129, 1.513, 14.532], [5.134, 8.674, 11.843], [1.369, 7.788, 14.696], [8.663, 4.085, 9.062], [6.849, 0.951, 10.228], [3.6, 9.762, 9.949], [8.838, 4.599, 11.668], [5.908, 7.399, 11.214], [1.848, 1.834, 9.274], [9.7, 4.262, 14.195], [9.102, 10.183, 6.64], [2.8, 1.732, 5.305], [9.939, 0.973, 8.869], [9.332, 7.424, 23.126], [4.037, 9.847, 19.943], [2.13, 5.094, 15.19], [5.832, 2.176, 23.128], [7.394, 1.952, 19.475], [0.585, 3.47, 23.5], [2.332, 0.701, 21.739], [9.278, 4.315, 17.902], [9.33, 8.676, 21.542], [2.332, 2.175, 23.126], [2.331, 8.458, 19.463], [9.417, 8.621, 19.418], [7.591, 9.424, 19.79], [2.046, 6.27, 13.426], [7.582, 1.031, 23.553], [2.332, 5.952, 21.741], [5.833, 5.951, 21.74], [7.58, 8.72, 23.5], [7.582, 4.839, 22.028], [3.833, 5.895, 17.164], [9.333, 5.954, 21.737], [0.581, 1.029, 23.551], [-0.134, 7.917, 15.894], [0.556, 9.888, 19.877], [-0.392, 9.15, 17.556], [7.651, 5.606, 17.662], [2.332, 7.425, 23.128], [4.082, 1.029, 23.552], [0.672, 7.338, 19.681], [0.631, 0.87, 15.998], [9.332, 0.702, 21.74], [2.402, 9.729, 17.936], [5.371, 9.72, 17.78], [4.083, 6.279, 23.552], [2.22, 3.167, 19.373], [5.831, 8.675, 21.544], [9.331, 3.426, 21.546], [6.047, 1.526, 14.437], [5.741, 8.668, 19.33], [3.958, 0.57, 18.22], [5.833, 7.424, 23.127], [9.082, 6.479, 16.436], [2.194, 7.663, 12.127], [4.078, 3.47, 23.501], [7.579, 3.471, 23.502], [1.716, 4.447, 17.752], [5.832, 0.702, 21.74], [0.614, 2.035, 19.694], [7.584, 6.279, 23.553], [4.082, -0.411, 22.027], [6.484, 5.889, 15.485], [0.588, 4.569, 19.961], [2.332, 3.425, 21.542], [9.143, 2.902, 19.449], [5.898, 3.196, 19.464], [0.581, -0.41, 22.025], [4.151, 4.783, 19.761], [4.082, 4.84, 22.028], [4.081, 8.719, 23.501], [7.581, -0.41, 22.027], [5.832, 3.424, 21.544], [4.122, 2.117, 19.585], [0.125, 5.811, 18.501], [0.58, 8.72, 23.498], [6.134, 6.846, 18.463], [7.584, 4.51, 19.855], [2.332, 8.674, 21.543], [9.332, 2.175, 23.128], [0.644, 0.598, 18.035], [0.581, 4.84, 22.028], [0.581, 6.279, 23.552], [6.486, 8.463, 14.542], [2.324, 1.795, 17.844], [3.954, 7.278, 19.298], [1.322, 6.799, 17.138], [5.833, 6.931, 14.281], [7.558, 3.211, 16.2], [7.472, 0.329, 16.418], [9.52, 1.737, 17.823], [6.645, 1.711, 15.99], [0.432, 8.687, 12.578], [-0.663, 3.036, 15.889], [8.792, 6.783, 18.919], [4.13, 7.029, 14.45], [5.808, 4.568, 17.954], [9.763, 9.402, 14.615]]}, "run_times": ["melt and quench of 2 cells with the learned potential PET-MAD, 64 runs (158 atoms): 2,080 to 5,128 s each on 4 vCPUs (AMD EPYC, Intel Xeon).", "r²SCAN relaxation, 128 runs (158 atoms): 125 to 677 s each on 16 vCPUs (AMD EPYC, Intel Xeon).", "HSE06 single point, 3 runs (158 atoms): 720 to 1,061 s each on 16 vCPUs (AMD EPYC)."]}